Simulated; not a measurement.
{"formula": "PdSbAs2", "space_group": "C2/m", "property": "Bader charges", "method": {"name": "r²SCAN, with Bader's analysis of the density", "program": "our DFT code", "known_error": "In our tests on over 100 crystals, our DFT code's and VASP's mean charges of an element differed by 0.01 e in the median, and by about 0.3 e at most, in perchlorates, where our DFT code's match a calculation with all the electrons."}, "notes": ["A Bader charge is not an oxidation state: in a salt it's usually smaller, and in an alloy it also counts how the atoms share the space.", "Our own script averages the atoms' charges, and gives any maximum of the density on a bond between two like atoms of a non-metal or metalloid to those atoms.", "Electrons between the atoms, as in an electride, count as an atom's unless the density has a maximum there.", "The values leave out spin–orbit coupling."], "structure": {"cell": {"a": 11.448, "b": 3.627, "c": 4.266, "beta": 109.23}, "sites": [["Pd", "2a", 0, 0, 0], ["Sb", "2d", 0, 0.5, 0.5], ["As", "4i", 0.232, 0, 0.1727]], "relaxed_in": "r²SCAN", "starting_structure": "a calculated one from the Alexandria database"}, "values": {"mean_charges_e": {"Pd": -0.3, "Sb": 0.47, "As": -0.09}, "mean_basin_volumes_Å3": {"Pd": 19.1, "Sb": 23.1, "As": 20.7}}, "ground_state": {"method": "r²SCAN", "program": "our DFT code", "energy_above_hull_meV_per_atom": 92, "magnetic_order": "none"}, "run_times": {"this_property": ["Our DFT code, r²SCAN single point with Bader charges (4 atoms, 2,560 k-points): 16 s on 16 vCPUs (AMD EPYC)."]}}